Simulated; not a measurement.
{"formula": "RuRhPt6", "space_group": "C2/m", "property": "relaxed structure and formation energy", "method": {"name": "r²SCAN", "program": "dft", "known_error": "On alloys and other crystals with few anions or none in our tests, it missed measured formation enthalpies by 0.05 eV per atom and volumes by 1.5% on average. Its competing phases and elements may have used any of our builds. Put on one zero, their energies agreed within 0.13 meV per atom in nine of ten, but about one magnetic run in fifty ended in another state."}, "notes": ["A learned potential took the relaxation's first steps, and DFT finished it. No distortion of lower symmetry was looked for, except any that an order of spins or orbitals brings, so the crystal may be unstable against one.", "The values with spin–orbit coupling rest on a further run, with no atom moved and the spins started along c. All the others leave it out.", "The hull is built from a list of measured and predicted phases of these elements, in the same method. Most of those were relaxed by a learned potential and then loosely by DFT, which in a few left the potential's cell as it was.", "In our tests the cohesive energies of 22 transition metals missed by 0.4 eV per atom on average, and a compound carries its elements' errors in proportion.", "The states at the Fermi level are averaged over about 0.1 eV.", "A label such as Pt1 counts that element's sites, in the structure's order.", "The formation energy is relative to hcp Ru, fcc Rh and fcc Pt.", "Our list of phases has no other structure of this formula, so none was compared.", "The magnetic orders were compared without spin–orbit coupling, which is strong on Ru, and can change which is lowest.", "r²SCAN can give a metal moments that are too large, or that the real one lacks, and can choose the wrong order."], "values": {"formation_energy_eV_per_atom": -0.006, "energy_above_hull_meV_per_atom": 16, "cohesive_energy_eV_per_atom": 5.73, "band_gap_eV": 0.0, "states_at_fermi_level_per_eV_per_atom": 1.31, "unenhanced_sommerfeld_coefficient_mJ_per_K2_per_mol_of_atoms": 3.09, "density_g_per_cm3": 19.12, "volume_Å3_per_atom": 14.92, "magnetic_order": "ferromagnetic", "kind_of_order_is_decided_in_this_method": true, "net_moment_μB_per_formula_unit": 2.74, "formation_energy_with_spin_orbit_eV_per_atom": -0.005, "band_gap_with_spin_orbit_eV": 0.0, "states_at_fermi_level_with_spin_orbit_per_eV_per_atom": 1.34, "dimensions_of_bonding": 3, "is_polar": false, "nearest_neighbours_Å": {"Ru–Pt": 2.74, "Pt–Pt": 2.75, "Rh–Pt": 2.76}, "neighbours": {"Ru": "12 Pt (4 at 2.74, 4 at 2.76 and 4 at 2.77 Å) [cuboctahedron]", "Rh": "12 Pt (4 at 2.76, 4 at 2.77 and 4 at 2.78 Å) [cuboctahedron]", "Pt1": "8 Pt (4 at 2.75, 2 at 2.76 and 2 at 2.77 Å), 3 Ru (1 at 2.76 and 2 at 2.77 Å) and 1 Rh at 2.77 Å [cuboctahedron]", "Pt2": "8 Pt (6 at 2.76, 1 at 2.78 and 1 at 2.79 Å), 3 Rh (2 at 2.76 and 1 at 2.77 Å) and 1 Ru at 2.76 Å [cuboctahedron]", "Pt3": "2 Ru at 2.74 Å, 8 Pt at 2.75 to 2.79 Å and 2 Rh at 2.78 Å [cuboctahedron]"}, "shortest_distances_of_other_pairs_Å": {"Ru–Rh": 3.9, "Ru–Ru": 3.9, "Rh–Rh": 3.9}, "lowest_mixture_of_other_formulas": [{"formula": "RhPt4", "space_group": "I4/m", "share_of_atoms": 0.625, "formation_energy_eV_per_atom": -0.02, "structure_is_from": "Alexandria"}, {"formula": "RuPt", "space_group": "P4/nmm", "share_of_atoms": 0.25, "formation_energy_eV_per_atom": -0.037, "structure_is_from": "Alexandria"}, {"formula": "Pt", "share_of_atoms": 0.125}], "energy_above_that_mixture_meV_per_atom": 16}, "structure": {"cell": {"a": 8.772, "b": 3.899, "c": 7.795, "beta": 116.42}, "sites": [["Ru", "2a", 0, 0, 0], ["Rh", "2c", 0, 0, 0.5], ["Pt", "4i", 0.2498, 0, 0.8756], ["Pt", "4i", 0.2505, 0, 0.3746], ["Pt", "4i", 0.4989, 0, 0.7529]], "relaxed_in": "r²SCAN", "before_relaxation": {"source": "a calculated one from the Alexandria database", "space_group": "C2/m", "cell": {"a": 8.805, "b": 3.931, "c": 7.874, "beta": 116.57}, "sites": [["Ru", "2a", 0, 0, 0], ["Rh", "2c", 0, 0, 0.5], ["Pt", "4i", 0.2494, 0, 0.8764], ["Pt", "4i", 0.2503, 0, 0.3736], ["Pt", "4i", 0.4984, 0, 0.7524]]}}, "run_times": {"relaxation_and_ground_state": ["The learned potential PET-MAD, first guess at the structure, which DFT may not use (8 atoms): 14 s on 4 vCPUs (AMD EPYC).", "r²SCAN single point, 2 runs (8 atoms): 14 s (400 k-points, light settings) and 16 s (100 k-points, spin-polarised) on 4 vCPUs (AMD EPYC).", "r²SCAN single point, 17 runs (spin-polarised): from 7 s (8 atoms, 400 k-points, light settings) to 2.4 min (32 atoms, 120 k-points, light settings) on 16 vCPUs, summing to 11 min.", "r²SCAN relaxation, 5 runs (spin-polarised): from 20 s (8 atoms, 375 k-points, 5 steps) to 70 s (16 atoms, 432 k-points, 4 steps) on 16 vCPUs (AMD EPYC), summing to 3.3 min.", "r²SCAN single point (16 atoms, 240 k-points, spin-polarised, light settings): 2.4 min on 16 vCPUs (AMD EPYC).", "r²SCAN single point with band energies (8 atoms, 864 k-points, bands at 546 k-points, spin-polarised): 30 s on 16 vCPUs (AMD EPYC).", "r²SCAN single point with density of states (8 atoms, 192 k-points, 1,536-point k-mesh for the density of states, spin-polarised): 19 s on 16 vCPUs (AMD EPYC).", "r²SCAN+SOC single point with density of states (8 atoms, 192 k-points, 1,536-point k-mesh for the density of states): 55 s on 16 vCPUs (AMD EPYC).", "Together these used 5.0 vCPU-hours."]}}